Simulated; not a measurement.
{"formula": "Pd6Pt5In", "space_group": "Cmmm", "property": "relaxed structure and formation energy", "method": {"name": "r²SCAN", "program": "dft", "known_error": "On alloys and other crystals with few anions or none in our tests, it missed measured formation enthalpies by 0.05 eV per atom and volumes by 1.5% on average. Its competing phases and elements may have used any of our builds. Put on one zero, their energies agreed within 0.13 meV per atom in nine of ten, but about one magnetic run in fifty ended in another state."}, "notes": ["A learned potential took the relaxation's first steps, and DFT finished it. No distortion of lower symmetry was looked for, except any that an order of spins or orbitals brings, so the crystal may be unstable against one.", "The values with spin–orbit coupling rest on a further run, with no atom moved. All the others leave it out.", "The hull is built from a list of measured and predicted phases of these elements, in the same method. Most of those were relaxed by a learned potential and then loosely by DFT, which in a few left the potential's cell as it was.", "In our tests the cohesive energies of 22 transition metals missed by 0.4 eV per atom on average, and a compound carries its elements' errors in proportion.", "The states at the Fermi level are averaged over about 0.1 eV.", "A label such as Pd1 counts that element's sites, in the structure's order.", "The formation energy is relative to fcc Pd (ferromagnetic in r²SCAN, unlike the real metal; the moments lower that metal by about 10 meV per Pd atom), fcc Pt and tetragonal In.", "Our list of phases has no other structure of this formula, so none was compared."], "structure": {"cell": {"a": 3.966, "b": 11.846, "c": 7.849}, "sites": [["Pd", "4k", 0, 0, 0.2507], ["Pd", "8n", 0, 0.3322, 0.2489], ["Pt", "2b", 0.5, 0, 0], ["Pt", "4i", 0, 0.1644, 0], ["Pt", "4j", 0, 0.1677, 0.5], ["In", "2c", 0.5, 0, 0.5]], "relaxed_in": "r²SCAN", "before_relaxation": {"source": "a calculated one from the Alexandria database", "space_group": "Cmmm", "cell": {"a": 4.005, "b": 11.934, "c": 7.922}, "sites": [["Pd", "4k", 0, 0, 0.2506], ["Pd", "8n", 0, 0.3322, 0.2483], ["Pt", "2b", 0.5, 0, 0], ["Pt", "4i", 0, 0.1643, 0], ["Pt", "4j", 0, 0.1682, 0.5], ["In", "2c", 0.5, 0, 0.5]]}}, "values": {"formation_energy_eV_per_atom": -0.179, "energy_above_hull_meV_per_atom": 14, "cohesive_energy_eV_per_atom": 4.8, "band_gap_eV": 0.0, "states_at_fermi_level_per_eV_per_atom": 1.23, "unenhanced_sommerfeld_coefficient_mJ_per_K2_per_mol_of_atoms": 2.89, "density_g_per_cm3": 15.57, "volume_Å3_per_atom": 15.36, "magnetic_order": "none", "formation_energy_with_spin_orbit_eV_per_atom": -0.178, "band_gap_with_spin_orbit_eV": 0.0, "states_at_fermi_level_with_spin_orbit_per_eV_per_atom": 1.24, "dimensions_of_bonding": 3, "is_polar": false, "nearest_neighbours_Å": {"Pd–Pt": 2.77, "Pt–Pt": 2.78, "Pd–In": 2.79}, "neighbours": {"Pd1": "6 Pt (2 at 2.77 and 4 at 2.79 Å), 2 In at 2.79 Å and 4 Pd at 2.81 Å [cuboctahedron]", "Pd2": "7 Pt at 2.77 to 2.80 Å, 4 Pd (2 at 2.78 and 2 at 2.81 Å) and 1 In at 2.80 Å [cuboctahedron]", "Pt1": "4 Pt at 2.78 Å and 8 Pd at 2.79 Å [cuboctahedron]", "Pt2": "8 Pd (2 at 2.77, 4 at 2.78 and 2 at 2.79 Å) and 4 Pt (2 at 2.78 and 2 at 2.84 Å) [cuboctahedron]", "Pt3": "8 Pd (2 at 2.77, 2 at 2.79 and 4 at 2.80 Å), 2 Pt at 2.78 Å and 2 In at 2.81 Å [cuboctahedron]", "In": "8 Pd (4 at 2.79 and 4 at 2.80 Å) and 4 Pt at 2.81 Å [cuboctahedron]"}, "shortest_distances_of_other_pairs_Å": {"In–In": 3.97}, "lowest_mixture_of_other_formulas": [{"formula": "PdPt", "space_group": "R-3m", "share_of_atoms": 0.444, "formation_energy_eV_per_atom": -0.04, "structure_is_from": "the Materials Project"}, {"formula": "Pd4Pt2In", "space_group": "C2/m", "share_of_atoms": 0.389, "formation_energy_eV_per_atom": -0.305, "structure_is_from": "Alexandria"}, {"formula": "Pd2Pt3In", "space_group": "Fddd", "share_of_atoms": 0.167, "formation_energy_eV_per_atom": -0.342, "structure_is_by_analogy": true}], "energy_above_that_mixture_meV_per_atom": 14}, "notes_on_the_results": {"notes": ["The relaxed crystal is itself among the listed phases, one from Alexandria.", "No lower state came from starting with parallel or opposed spins."]}, "run_times": {"relaxation_and_ground_state": ["The learned potential PET-MAD, first guess at the structure, which DFT may not use (12 atoms): 14 s on 4 vCPUs (Intel Xeon).", "r²SCAN single point, 18 runs (12 atoms): from 16 s (162 k-points, light settings) to 40 s (162 k-points, spin-polarised, light settings) on 4 vCPUs, summing to 8.8 min.", "r²SCAN single point, 3 runs: from 11 s (12 atoms, 540 k-points) to 23 s (24 atoms, 120 k-points, spin-polarised, light settings) on 16 vCPUs (AMD EPYC), summing to 50 s.", "r²SCAN relaxation (12 atoms, 240 k-points, 5 steps): 13 s on 16 vCPUs (AMD EPYC).", "r²SCAN single point with band energies (12 atoms, 240 k-points, bands at 204 k-points): 18 s on 16 vCPUs (Intel Xeon).", "r²SCAN single point with density of states (12 atoms, 96 k-points, 768-point k-mesh for the density of states): 15 s on 16 vCPUs (Intel Xeon).", "r²SCAN+SOC single point with density of states (12 atoms, 96 k-points, 768-point k-mesh for the density of states): 34 s on 16 vCPUs (AMD EPYC).", "Together these used 71 vCPU-minutes."]}}